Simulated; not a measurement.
{"formula": "KNaPb2As2", "space_group": "P3m1", "property": "electric field gradients and quadrupole couplings", "method": {"name": "r²SCAN+rVV10", "program": "dft", "known_error": "In our tests on 74 crystals, 83 quadrupole couplings of various elements lay typically 10% from the measured ones, and within 25% four times in five, though small ones can be far off."}, "notes": ["The gradients are for atoms at rest. Vzz is the tensor's principal value of largest size. A coupling is the size of eQVzz/h, for the isotope's tabulated quadrupole moment Q (Stone, IAEA, INDC(NDS)-0833, 2021). A site's number counts its element's sites in the structure's order.", "Spin–orbit coupling is left out, which can move the gradients at and beside Pb. In our tests it moved some heavy elements' by next to nothing, and Bi's in Bi₂Se₃ by over half.", "We haven't compared a gradient at Pb1 and Pb2 with measurement, so the known error doesn't cover it.", "The remaining notes are on the crystal's structure and ground state.", "The ground state's two gaps alone don't show whether spin–orbit coupling has inverted the bands.", "Without spin–orbit coupling, the gap in r²SCAN+rVV10 of a compound of Pb, Bi or Po can be far wider than the real one, as it is in PbTe and Bi₂Te₃.", "With spin–orbit coupling a gap in r²SCAN+rVV10 is usually too narrow, unless the bands are inverted, so it needn't be nearer the real one than the gap without."], "structure": {"cell": {"a": 4.234, "c": 11.655}, "sites": [["K", "1a", 0, 0, 0], ["Na", "1b", "1/3", "2/3", 0.4968], ["Pb", "1c", "2/3", "1/3", 0.2971], ["Pb", "1c", "2/3", "1/3", 0.7618], ["As", "1a", 0, 0, 0.642], ["As", "1b", "1/3", "2/3", 0.179]], "relaxed_in": "r²SCAN+rVV10", "starting_structure": "a calculated one from the Open Quantum Materials Database"}, "values": {"sites": {"K": {"Vzz_1e21_V_per_m2": -0.45, "asymmetry": 0.0, "isotope": "39K", "quadrupole_coupling_size_MHz": 0.66, "highest_NQR_line_MHz": 0.33}, "Na": {"Vzz_1e21_V_per_m2": 0.199, "asymmetry": 0.0, "isotope": "23Na", "quadrupole_coupling_size_MHz": 0.501, "highest_NQR_line_MHz": 0.251}, "Pb1": {"Vzz_1e21_V_per_m2": -22.7, "asymmetry": 0.0}, "Pb2": {"Vzz_1e21_V_per_m2": -24.6, "asymmetry": 0.0}, "As1": {"Vzz_1e21_V_per_m2": -5.48, "asymmetry": 0.0, "Vzz_axis": "along c", "isotope": "75As", "quadrupole_coupling_size_MHz": 41.2, "highest_NQR_line_MHz": 20.6}, "As2": {"Vzz_1e21_V_per_m2": -5.84, "asymmetry": 0.0, "Vzz_axis": "along c", "isotope": "75As", "quadrupole_coupling_size_MHz": 43.9, "highest_NQR_line_MHz": 21.9}}}, "ground_state": {"method": "r²SCAN+rVV10", "program": "dft", "energy_above_hull_meV_per_atom": 2, "magnetic_order": "none"}, "notes_on_the_results": {"notes": ["By Löwdin's projections, As1's p orbital along the axis of Vzz holds 1.40 electrons, and the two across it 1.23 each on average; As2's p orbital along the axis of Vzz holds 1.42 electrons, and the two across it 1.23 each on average. These counts move charge from anions to cations, so they compare only between sites with like neighbours, and to about 0.03 electron. In our tests an imbalance of under 0.2 electron followed the gradient poorly."]}, "run_times": {"this_property": ["r²SCAN+rVV10 single point with electric field gradients (6 atoms, 243 k-points): 21 s on 4 vCPUs (Intel Xeon).", "r²SCAN+rVV10 single point (6 atoms, 243 k-points): 25 s on 4 vCPUs (Intel Xeon).", "Together these used 3.1 vCPU-minutes."]}}